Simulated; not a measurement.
{"material": "amorphous Zr₀.₇Ca₀.₃O₁.₇ on Si₃Ge", "family": "amorphous insulators on silicon, germanium and other cubic channels", "design": {"channel": "Si3Ge", "host": "Zr", "guest": "Ca", "share": 0.3, "nitrogen": 0}, "what": "band alignment of amorphous Zr₀.₇Ca₀.₃O₁.₇ and Si₃Ge(001), as the mean of 10 stacks", "method": "A stack is periodic, with two abrupt interfaces on Si₃Ge(001), and has no native oxide, interlayer, hydrogen or fixed charge. The insulator has just enough extra anions to take the electrons of the faces' cut bonds. The channel is an unstrained, ordered cell of eight atoms, and not a random alloy. The insulator was melted and quenched between the faces by the learned potential PET-MAD, with every mass set to 25 u, under restraints that keep the channel whole, its back bonds free of anions, the anions apart and the film unpolarised. Then r²SCAN relaxed it for up to about eight steps at one k-point, with the channel's inner planes held, and lined up the two sides by the potentials at their atoms. The insulator's edges are medians over 6 cells of the glass alone, which PET-MAD quenched and r²SCAN relaxed. They are from PBE0 with 1/ε∞ of exact exchange, in one snapshot of PET-MAD's zero-point and 300 K vibrations. The channel's edges are HSE06's at r²SCAN's lattice, with the valence edge raised as spin–orbit coupling raises r²SCAN's. The code is our DFT code, but for the channel's lattice and spin–orbit shift and the glass's ε∞, which are VASP's. The optical permittivity is from r²SCAN in VASP.", "check_against_measurements": {"summary": "This method failed its check, against internal photoemission from one group on 12 channels and photoemission from seven groups on silicon. Between channels, a change in the insulator's conduction edge over the channel's valence edge was 0.68 eV off (root mean square), where 0.5 was allowed and predicting no change gives 0.70. A change of insulator was 0.69 eV off for electrons, against 0.64, and 0.87 for holes, against 0.92. Without silica, both were about twice as far off as predicting no change. Against internal photoemission, the conduction edges of insulators other than silica lay 0.5 eV too low on silicon, on average, and 0.5 eV too high on germanium. Barriers for holes were 0.7 eV too high on average, and Al₂O₃'s and HfO₂'s on silicon 0.9 to 2.3 eV too high. Nine of the alloy channels weren't compared, SiGe among them. The channel's gap, which the barrier for electrons subtracts, is unchecked, as are the density, the permittivity and the bonds.", "properties": {}}, "caveats": ["The potential feels no long-range field, and it sets where the ions near the interface end up, and so the interface's dipole. Melting eight pairs again in r²SCAN moved their mean barriers by up to 0.7 eV, and the standard errors leave that out.", "A stack has a gap if r²SCAN gives it over 0.3 eV at its one k-point. The others are averaged in, and the mean is unsound if they are the majority.", "By our own rule, a cell is partly crystallised if its cations' strongest Bragg peak is over half a perfect crystal's. Glassy ones have 0.15 to 0.4 of it, and some lie between.", "The hybrid's gaps of these glasses can miss those of real films by about 2 eV either way. Silica's is 9.9 eV against a measured 8.9 (Afanas'ev and Stesmans, 2000)."], "against_photoemission": "This very pair wasn't compared. In the check's ZrO₂ on Si, the insulator's conduction edge over the channel's valence edge is 0.57 eV below the median of 3 series of measurements (whose values span 1.0 eV), and the barrier for holes is 0.30 eV above the median of 3 series of measurements (whose values span 0.6 eV). This design may miss by another amount.", "percent_of_stacks_with_a_gap": 90.0, "channel_gap_ev": 0.915, "values": {"electron_barrier_ev": null, "hole_barrier_ev": null, "insulator_gap_ev": 5.947, "density_g_cm3": 4.41, "optical_permittivity": 3.891}, "standard_errors_of_sampling": {"electron_barrier_ev": 0.155, "hole_barrier_ev": 0.146, "insulator_gap_ev": 0.08, "density_g_cm3": 0.044, "optical_permittivity": 0.03}, "standard_deviation_between_stacks_ev": 0.449, "with_the_glass_edges_from": {"r2scan": {"electron_barrier_ev": null, "hole_barrier_ev": null}, "hse06": {"electron_barrier_ev": null, "hole_barrier_ev": null}, "dielectric_dependent_pbe0_at_rest": {"electron_barrier_ev": null, "hole_barrier_ev": null}}, "partly_crystallised_but_counted_with_the_rest": {"stacks": "0 of 10", "cells_of_the_glass": "0 of 6"}, "definitions": "The barrier for holes is the channel's valence edge less the insulator's, and that for electrons is the insulator's conduction edge less the channel's. By our own rule, the glass's valence edge passes over one filled level for every 20 anions, which in oxides usually puts it 0.2 to 0.7 eV under the highest, and with nitrogen can put it further. Its conduction edge passes over up to as many empty levels that are spread over fewer than ten atoms.", "notes_on_the_results": {"why_null": "On silicon, melts by this potential put the conduction edges of Al₂O₃, AlN and ZrO₂ 0.9 to 1.7 eV below those from internal photoemission. Si₃Ge wasn't compared, but its faces are mostly silicon, so its barriers are left null too where the cations are mostly Al or mostly Zr."}, "run_times": ["r²SCAN and HSE06 on the channel's crystal in our DFT code (8 atoms): 120 s on 16 vCPUs (Intel Xeon).", "melt, quench and vibrations of the glass with PET-MAD, 6 runs (100 atoms): 851 to 1,569 s each on 4 vCPUs (AMD EPYC, Intel Xeon).", "r²SCAN relaxation of the glass in our DFT code, 6 runs (100 atoms): 178 to 319 s each on 16 vCPUs (Intel Xeon).", "levels of the glass in our DFT code, once with HSE06 and twice with dielectric-dependent PBE0, 6 runs (100 atoms): 159 to 782 s each on 16 vCPUs (AMD EPYC, Intel Xeon).", "melt and quench of the insulator on the channel with PET-MAD, 10 runs (220 atoms): 408 to 1,580 s each on 16 vCPUs (AMD EPYC, Intel Xeon).", "r²SCAN relaxation of the stack in our DFT code, 10 runs (220 atoms): 159 to 404 s each on 16 vCPUs (AMD EPYC, Intel Xeon)."]}